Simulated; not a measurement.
{"series": "A free film of a compound in the phase polar orthorhombic (Pca2₁) with (001) faces, 6 layers of cations thick, in a 1×2 cell, at its crystal's own lattice, with 1 × (OH⁻ added on the polarisation's positive face and H⁺ added on its negative one) in the cell", "what_changes": "the compound", "about": "These values are gathered from the members' own records, and the series may have further members that aren't given here. A pair of members is compared in the methods that have both. The methods disagree on it if two put it in opposite orders, each by more than any stated margin, and it's otherwise too close to tell if one is within that margin. Signs are counted likewise. A percentage is null where the mean size is within the margin. Agreement between methods doesn't show that they're right.", "quantities": [{"quantity": "the film's energy over the compound's usual crystal, against free H2O at 0 K, in meV per cation", "methods_and_checks": ["Single points, in VASP unless another code is named, on r²SCAN+rVV10 structures that the learned potential PET-MAD searched, at 0 K with static nuclei. One-shot HSE06 is HSE06's energy and levels on r²SCAN+rVV10's orbitals, without self-consistency. It hasn't been checked against measurements. A search with twice the effort, from another seed, found a lower form, by over 0.02 J/m², in 3 of 34 films with an ending or moved ions that keep their phase. The largest gain was 0.09 J/m², or 8% of their mean surface energy. The records give the forms so found, but a film with no such start may have missed as much."], "members": [{"member": "HfO2", "note": "Its faces have over 11 μC/cm² of uncancelled charge.", "r²SCAN+rVV10": 564.2, "r²SCAN": 509.4, "PBEsol": 479.0, "LDA": 524.6, "one-shot HSE06": 478.7, "HSE06": 477.4}, {"member": "ZrO2", "note": "Its faces have over 11 μC/cm² of uncancelled charge.", "r²SCAN+rVV10": 501.9, "r²SCAN": 451.8, "PBEsol": 428.8, "LDA": 473.8, "one-shot HSE06": 434.1, "HSE06": 433.5}, {"member": "Hf0.5Zr0.5O2", "note": "Its faces have over 11 μC/cm² of uncancelled charge.", "r²SCAN+rVV10": 523.8, "r²SCAN": 472.5, "PBEsol": 447.4, "LDA": 491.9, "one-shot HSE06": 450.9, "HSE06": 449.8}], "agreement": {"margin": 3.0, "all methods": {"on_each_member's_sign": {"agree": 3, "disagree": 0}, "on_each_pair's_order": {"agree": 3, "disagree": 0}}, "r²SCAN against r²SCAN+rVV10": {"on_each_member's_sign": {"agree": 3, "disagree": 0}, "on_each_pair's_order": {"agree": 3, "disagree": 0}, "mean_difference": -52.1, "mean_absolute_difference_as_percent_of_the_mean_size": 9.8, "mean_absolute_difference_in_changes_between_members_as_percent_of_their_mean_size": 7.5}, "PBEsol against r²SCAN+rVV10": {"on_each_member's_sign": {"agree": 3, "disagree": 0}, "on_each_pair's_order": {"agree": 3, "disagree": 0}, "mean_difference": -78.2, "mean_absolute_difference_as_percent_of_the_mean_size": 14.8, "mean_absolute_difference_in_changes_between_members_as_percent_of_their_mean_size": 19.4}, "LDA against r²SCAN+rVV10": {"on_each_member's_sign": {"agree": 3, "disagree": 0}, "on_each_pair's_order": {"agree": 3, "disagree": 0}, "mean_difference": -33.2, "mean_absolute_difference_as_percent_of_the_mean_size": 6.3, "mean_absolute_difference_in_changes_between_members_as_percent_of_their_mean_size": 18.5}, "one-shot HSE06 against r²SCAN+rVV10": {"on_each_member's_sign": {"agree": 3, "disagree": 0}, "on_each_pair's_order": {"agree": 3, "disagree": 0}, "mean_difference": -75.4, "mean_absolute_difference_as_percent_of_the_mean_size": 14.2, "mean_absolute_difference_in_changes_between_members_as_percent_of_their_mean_size": 28.4}, "HSE06 against r²SCAN+rVV10": {"on_each_member's_sign": {"agree": 3, "disagree": 0}, "on_each_pair's_order": {"agree": 3, "disagree": 0}, "mean_difference": -76.4, "mean_absolute_difference_as_percent_of_the_mean_size": 14.4, "mean_absolute_difference_in_changes_between_members_as_percent_of_their_mean_size": 29.5}}}, {"quantity": "the film's gap, in eV", "methods_and_checks": ["Single points, in VASP unless another code is named, on r²SCAN+rVV10 structures that the learned potential PET-MAD searched, at 0 K with static nuclei. One-shot HSE06 is HSE06's energy and levels on r²SCAN+rVV10's orbitals, without self-consistency. The crystals' ionisation energies in HSE06, one-shot or self-consistent, against 9 from photoemission on oxides and GaN: 7% off on average (our mark is 10%), and 3 are too large in size; the changes between them are 71% off (mark 50%), and 24 of 27 go the right way. This missed our marks. A search with twice the effort, from another seed, found a lower form, by over 0.02 J/m², in 3 of 34 films with an ending or moved ions that keep their phase. The largest gain was 0.09 J/m², or 8% of their mean surface energy. The records give the forms so found, but a film with no such start may have missed as much. With hydrogen on the faces, the levels depend on which of several nearly tied arrangements is lowest. In 33 of our first 94 watered films with several forms, those within 0.1 eV of each other differed by over 0.5 eV in the vacuum's step, and by up to 1.9 eV, or 30% of an ionisation energy. One-shot gaps are wider than self-consistent ones by 10% in TiO2, 32% in CeO2, and within 5% of them in our other compounds that had both."], "members": [{"member": "HfO2", "note": "Its faces have over 11 μC/cm² of uncancelled charge.", "r²SCAN+rVV10": 4.3, "one-shot HSE06": 5.53, "HSE06": 5.4}, {"member": "ZrO2", "note": "Its faces have over 11 μC/cm² of uncancelled charge.", "r²SCAN+rVV10": 3.98, "one-shot HSE06": 5.19, "HSE06": 5.05}, {"member": "Hf0.5Zr0.5O2", "note": "Its faces have over 11 μC/cm² of uncancelled charge.", "r²SCAN+rVV10": 3.98, "one-shot HSE06": 5.19, "HSE06": 5.12}], "agreement": {"margin": 0.05, "all methods": {"on_each_member's_sign": {"agree": 3, "disagree": 0}, "on_each_pair's_order": {"agree": 2, "disagree": 0, "too_close_to_tell": 1}}, "one-shot HSE06 against r²SCAN+rVV10": {"on_each_member's_sign": {"agree": 3, "disagree": 0}, "on_each_pair's_order": {"agree": 2, "disagree": 0, "too_close_to_tell": 1}, "mean_difference": 1.22, "mean_absolute_difference_as_percent_of_the_mean_size": 29.8, "mean_absolute_difference_in_changes_between_members_as_percent_of_their_mean_size": 6.3}, "HSE06 against r²SCAN+rVV10": {"on_each_member's_sign": {"agree": 3, "disagree": 0}, "on_each_pair's_order": {"agree": 2, "disagree": 0, "too_close_to_tell": 1}, "mean_difference": 1.1, "mean_absolute_difference_as_percent_of_the_mean_size": 27.0, "mean_absolute_difference_in_changes_between_members_as_percent_of_their_mean_size": 21.9}}}, {"quantity": "the vacuum's level beside the polarisation's negative face, over that beside its positive one, in eV", "methods_and_checks": ["Single points, in VASP unless another code is named, on r²SCAN+rVV10 structures that the learned potential PET-MAD searched, at 0 K with static nuclei. One-shot HSE06 is HSE06's energy and levels on r²SCAN+rVV10's orbitals, without self-consistency. It hasn't been checked against measurements. A search with twice the effort, from another seed, found a lower form, by over 0.02 J/m², in 3 of 34 films with an ending or moved ions that keep their phase. The largest gain was 0.09 J/m², or 8% of their mean surface energy. The records give the forms so found, but a film with no such start may have missed as much. With hydrogen on the faces, the levels depend on which of several nearly tied arrangements is lowest. In 33 of our first 94 watered films with several forms, those within 0.1 eV of each other differed by over 0.5 eV in the vacuum's step, and by up to 1.9 eV, or 30% of an ionisation energy."], "members": [{"member": "HfO2", "note": "Its faces have over 11 μC/cm² of uncancelled charge.", "r²SCAN+rVV10": -0.75, "r²SCAN": -0.75, "PBEsol": -0.73, "LDA": -0.73}, {"member": "ZrO2", "note": "Its faces have over 11 μC/cm² of uncancelled charge.", "r²SCAN+rVV10": -1.21, "r²SCAN": -1.21, "PBEsol": -1.15, "LDA": -1.17}, {"member": "Hf0.5Zr0.5O2", "note": "Its faces have over 11 μC/cm² of uncancelled charge.", "r²SCAN+rVV10": -1.03, "r²SCAN": -1.03, "PBEsol": -0.99, "LDA": -1.0}], "agreement": {"margin": 0.05, "all methods": {"on_each_member's_sign": {"agree": 3, "disagree": 0}, "on_each_pair's_order": {"agree": 3, "disagree": 0}}, "r²SCAN against r²SCAN+rVV10": {"on_each_member's_sign": {"agree": 3, "disagree": 0}, "on_each_pair's_order": {"agree": 3, "disagree": 0}, "mean_difference": 0.0, "mean_absolute_difference_as_percent_of_the_mean_size": 0.0, "mean_absolute_difference_in_changes_between_members_as_percent_of_their_mean_size": 0.0}, "PBEsol against r²SCAN+rVV10": {"on_each_member's_sign": {"agree": 3, "disagree": 0}, "on_each_pair's_order": {"agree": 3, "disagree": 0}, "mean_difference": 0.04, "mean_absolute_difference_as_percent_of_the_mean_size": 4.0, "mean_absolute_difference_in_changes_between_members_as_percent_of_their_mean_size": 8.7}, "LDA against r²SCAN+rVV10": {"on_each_member's_sign": {"agree": 3, "disagree": 0}, "on_each_pair's_order": {"agree": 3, "disagree": 0}, "mean_difference": 0.03, "mean_absolute_difference_as_percent_of_the_mean_size": 3.0, "mean_absolute_difference_in_changes_between_members_as_percent_of_their_mean_size": 4.3}}}, {"quantity": "the polar shift in the film's middle, as a percentage of the crystal's", "methods_and_checks": ["Single points, in VASP unless another code is named, on r²SCAN+rVV10 structures that the learned potential PET-MAD searched, at 0 K with static nuclei. One-shot HSE06 is HSE06's energy and levels on r²SCAN+rVV10's orbitals, without self-consistency. It hasn't been checked against measurements. A search with twice the effort, from another seed, found a lower form, by over 0.02 J/m², in 3 of 34 films with an ending or moved ions that keep their phase. The largest gain was 0.09 J/m², or 8% of their mean surface energy. The records give the forms so found, but a film with no such start may have missed as much. With hydrogen on the faces, the levels depend on which of several nearly tied arrangements is lowest. In 33 of our first 94 watered films with several forms, those within 0.1 eV of each other differed by over 0.5 eV in the vacuum's step, and by up to 1.9 eV, or 30% of an ionisation energy."], "members": [{"member": "HfO2", "note": "Its faces have over 11 μC/cm² of uncancelled charge.", "r²SCAN+rVV10": 64.0}, {"member": "ZrO2", "note": "Its faces have over 11 μC/cm² of uncancelled charge.", "r²SCAN+rVV10": 60.0}, {"member": "Hf0.5Zr0.5O2", "note": "Its faces have over 11 μC/cm² of uncancelled charge.", "r²SCAN+rVV10": 62.0}]}]}